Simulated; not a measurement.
{"material": "Fm-3m NiSi₂(110) on Pm-3n V₃Sb(100)", "family": "joints between two conductors", "design": {"substrate": "V3Sb", "film": "NiSi2", "fit": 1}, "method": "One abrupt interface between two stoichiometric slabs in vacuum, at 0 K, with the film strained to the substrate. Indices are on the axes of each space group's standard setting. Each crystal was relaxed beforehand in r²SCAN+rVV10 in VASP. The learned potential PET-MAD ranked its faces and endings, and with D3 chose the arrangement, and but for magnetic metals and some other magnets set the film's thinning and inner displacements and each slab's far face, which DFT holds as they are. r²SCAN+rVV10 in our DFT code (PAW, 480 eV, dipole correction) relaxed up to 6 Å on each side of the interface, and the same atoms of each slab alone, for up to three pairs of endings. The values are those of the pair with the highest work of separation less the cost of its two cuts, which is the potential's less what the bare slabs gain in DFT.", "check_against_measurements": {"summary": "The works were compared with published values for 30 pairs. The 6 pairs of solid elements, whose values rest on estimated surface energies, were 0.27 J/m² off (root mean square), but the 24 of a metal on a carbide, nitride or boride, mostly measured as liquid drops and then raised by 28% (the median by which the solid metals' calculated surface energies exceed their liquids' measured surface tensions), were 1.3 J/m² too high on average, and their differences hardly beat predicting none (1.15 against 1.26 J/m²). The work functions of 41 faces, nearly all of elements, were 0.31 eV off, and 0.11 eV too low on average. Works between other compounds, and the distance, are unchecked. About a fifth of the library was added after this comparison: most of its magnets, ordered alloys and semimetals, every crystal of over 24 atoms, and those with Pr, Nd or a noble gas.", "properties": {"work of separation": {"bar": "missed, with an error in a change of 1.18 J/m², against a bar of 0.45 and 1.44 for predicting no change", "least_change_taken_as_resolved": "1.45 J/m²"}, "contact potential": {"bar": "missed, with an error in a change of 0.41 eV, against a bar of 0.30 and 0.82 for predicting no change", "least_change_taken_as_resolved": "0.45 eV"}}}, "warnings": ["Nothing tests how far the two crystals would react in time, or whether this interface could be grown. Other faces, endings or oxygen contents can give very different values."], "substrate": {"formula": "V3Sb", "space_group": "Pm-3n", "lattice_lengths_A": [4.899, 4.899, 4.899], "face": "(100)", "cells_in_the_ending": 1, "outer_planes_before_relaxing": "V, V₂Sb at 1.2 Å, V at 2.4 Å", "on_the_relaxed_bare_face": "each element's outermost atom lies at a depth of 0.0 Å for V and 0.9 Å for Sb", "bare_work_function_eV": 3.54}, "film": {"formula": "NiSi2", "space_group": "Fm-3m", "lattice_lengths_A": [5.375, 5.375, 5.375], "face": "(110)", "cells_in_the_ending": 1, "outer_planes_before_relaxing": "NiSi₂, NiSi₂ at 1.9 Å", "on_the_relaxed_bare_face": "each element's outermost atom lies at a depth of 0.0 Å for Si and 0.1 Å for Ni", "note": "The lattice lengths are the unstrained crystal's, and the bare levels the strained film's.", "bare_work_function_eV": 4.68}, "fit": "6 cells of NiSi₂(110) on 5 of V₃Sb(100), with [001] along [012], in 120.0 Å² and 226 atoms; the film is strained by +1.9% and −3.9% in the plane and +0.8% along its normal", "values": {"work_of_separation_J_per_m2": 2.93, "shortest_distance_across_A": 2.3, "contact_potential_eV": 1.14}, "standard_errors": {}, "definitions": {"work_of_separation_J_per_m2": "The energy to part the interface into two relaxed slabs, with the film still strained.", "shortest_distance_across_A": "The shortest distance between an atom of the substrate and one of the film.", "contact_potential_eV": "The film's work function less the substrate's, on the bare faces that join."}, "search": ["the learned potential PET-MAD, with D3's dispersion, relaxed 32 placings of 2 pairs of endings, and has a work of separation of 3.23 J/m² for this one", "V₃Sb ends, before relaxing and in one cell of its face, in V, V₂Sb at 1.2 Å, V at 2.4 Å", "NiSi₂ ends, before relaxing and in one cell of its face, in NiSi₂, NiSi₂ at 1.9 Å"], "other_endings": ["in the same DFT with V₃Sb ending in V₂Sb, V at 1.2 Å, V₂Sb at 2.4 Å, which ranks 0.55 J/m² behind: contact potential +0.59 eV and work of separation 2.38 J/m², with a bare work function of 4.09 eV for V₃Sb and Si–V nearest across (its joined cell's furthest atom, of Si, moved 0.33 Å)"], "bonding": "shortest distance across 2.30 Å (Si–V, the film's atom first); contacts within 1.17 times their covalent radii and 0.7 Å of both atoms' shortest: Si–V 25.0 per nm² at 2.30–2.92 Å, Ni–V 11.7 per nm² at 2.46–2.97 Å, Ni–Sb 1.7 per nm² at 2.88–2.90 Å, Si–Sb 1.7 per nm² at 2.90–2.91 Å", "structure": {"cell_A": [[4.899, 9.797, 0.0], [-9.797, 4.899, 0.0], [0.0, 0.0, 38.4]], "symbols": "V V Sb V V V Sb V V V Sb V V V Sb V V V Sb V V V Sb V V V Sb V V V Sb V V V Sb V V V Sb V V V Sb V V V Sb V V V Sb V V V Sb V V V Sb V V V Sb V V V Sb V V V Sb V V V Sb V V V Sb V V V Sb V V V Sb V V V Sb V V V Sb V V V Sb V Ni Si Si Ni Si Si Ni Si Si Ni Si Si Ni Si Si Ni Si Si Ni Si Si Ni Si Si Ni Si Si Ni Si Si Ni Si Si Ni Si Si Ni Si Si Ni Si Si Ni Si Si Ni Si Si Ni Si Si Ni Si Si Ni Si Si Ni Si Si Ni Si Si Ni Si Si Ni Si Si Ni Si Si Ni Si Si Ni Si Si Ni Si Si Ni Si Si Ni Si Si Ni Si Si Ni Si Si Ni Si Si Ni Si Si Ni Si Si Ni Si Si Ni Si Si Ni Si Si Ni Si Si Ni Si Si Ni Si Si Ni Si Si Ni Si Si", "substrate_atoms": 100, "positions_from_the_learned_potential_A": [[-3.72, 4.89, 7.55], [-1.19, 4.89, 7.56], [-2.46, 7.34, 7.16], [-4.9, 7.35, 8.51], [-2.45, 6.13, 9.75], [-2.45, 8.56, 9.74], [-4.9, 4.9, 9.89], [-4.9, 7.35, 11.02], [-3.67, 4.9, 12.25], [-1.22, 4.9, 12.25], [-2.45, 7.35, 12.25], [-4.9, 7.34, 13.45], [-2.46, 6.13, 14.68], [-2.46, 8.54, 14.71], [-4.9, 4.9, 14.73], [-4.89, 7.35, 15.89], [-3.81, 4.8, 17.36], [-1.22, 4.88, 17.16], [-2.51, 7.27, 17.22], [-5.06, 7.5, 18.13], [-3.72, 9.79, 7.55], [-1.19, 9.79, 7.56], [-2.46, 12.24, 7.16], [-4.9, 12.25, 8.51], [-2.45, 11.03, 9.75], [-2.45, 13.46, 9.74], [-4.9, 9.8, 9.89], [-4.9, 12.24, 11.02], [-3.67, 9.8, 12.25], [-1.22, 9.8, 12.25], [-2.45, 12.25, 12.25], [-4.9, 12.25, 13.45], [-2.45, 10.99, 14.62], [-7.35, 3.7, 14.62], [-4.9, 9.8, 14.7], [-4.91, 12.24, 15.89], [-3.74, 9.78, 17.23], [-1.2, 9.72, 17.19], [-2.4, 12.26, 16.97], [-4.74, 12.1, 18.13], [-8.62, 4.89, 7.55], [-6.09, 4.89, 7.56], [-7.35, 7.34, 7.16], [-0.0, 2.45, 8.51], [-7.35, 6.13, 9.75], [-7.35, 8.56, 9.74], [4.9, 9.8, 9.89], [-0.0, 2.45, 11.02], [-8.57, 4.9, 12.25], [-6.12, 4.9, 12.25], [-7.35, 7.35, 12.25], [-0.0, 2.45, 13.45], [-7.35, 6.1, 14.62], [-7.35, 8.61, 14.62], [4.89, 9.79, 14.72], [-0.0, 2.46, 15.86], [-8.62, 4.88, 17.25], [-6.08, 4.91, 17.27], [-7.4, 7.32, 16.97], [0.05, 3.0, 18.16], [1.18, 4.89, 7.55], [-6.09, 9.79, 7.56], [2.44, 7.34, 7.16], [-0.0, 7.35, 8.51], [2.45, 6.13, 9.75], [2.45, 8.56, 9.74], [-0.0, 4.9, 9.89], [-0.0, 7.35, 11.02], [1.22, 4.9, 12.25], [-6.12, 9.8, 12.25], [2.45, 7.35, 12.25], [0.0, 7.35, 13.45], [2.45, 6.15, 14.71], [2.45, 8.57, 14.68], [0.0, 4.91, 14.69], [-0.0, 7.35, 15.92], [1.19, 4.97, 17.19], [-6.07, 9.81, 17.21], [2.5, 7.42, 17.22], [-0.0, 7.35, 18.14], [1.18, 9.79, 7.55], [3.71, 9.79, 7.56], [-2.46, 2.44, 7.16], [-0.0, 12.25, 8.51], [-2.45, 1.23, 9.75], [-2.45, 3.66, 9.74], [-0.0, 9.8, 9.89], [-0.0, 12.24, 11.02], [1.22, 9.8, 12.25], [3.67, 9.8, 12.25], [-2.45, 2.45, 12.25], [-4.9, 2.45, 13.46], [2.44, 11.0, 14.63], [-2.45, 3.69, 14.63], [-0.01, 9.78, 14.69], [0.0, 12.24, 15.86], [1.22, 9.8, 17.15], [3.82, 9.89, 17.35], [-2.45, 2.44, 16.98], [-0.06, 11.69, 18.16], [1.61, 6.54, 31.13], [-5.89, 11.96, 31.24], [-4.78, 14.18, 31.24], [-5.33, 13.07, 29.18], [3.46, 10.24, 29.33], [2.21, 7.74, 29.33], [1.62, 6.54, 27.37], [-5.93, 11.86, 27.37], [-4.72, 14.28, 27.37], [-5.32, 13.07, 25.48], [3.47, 10.24, 25.48], [2.21, 7.73, 25.48], [1.62, 6.56, 23.57], [-5.93, 11.86, 23.6], [-4.72, 14.29, 23.61], [-5.32, 13.1, 21.82], [3.41, 10.19, 21.7], [2.13, 7.73, 21.56], [1.8, 6.3, 19.75], [-5.91, 11.83, 20.08], [-4.77, 14.14, 19.63], [-0.84, 1.64, 31.13], [-8.33, 7.06, 31.24], [-7.22, 9.28, 31.24], [-7.78, 8.17, 29.18], [1.01, 5.34, 29.33], [-0.24, 2.84, 29.33], [-0.83, 1.64, 27.37], [-8.38, 6.96, 27.37], [-7.17, 9.38, 27.37], [-7.77, 8.17, 25.48], [1.02, 5.34, 25.48], [-0.24, 2.83, 25.48], [-0.84, 1.65, 23.61], [-8.37, 6.96, 23.58], [-7.17, 9.38, 23.58], [-7.72, 8.15, 21.72], [1.09, 5.32, 21.65], [-0.22, 2.79, 21.68], [-0.88, 1.51, 19.91], [-8.42, 6.84, 19.89], [-7.37, 8.97, 19.35], [-4.92, 9.81, 31.13], [-2.62, 10.33, 31.24], [-1.51, 12.55, 31.24], [-2.06, 11.44, 29.18], [-3.07, 13.5, 29.33], [-4.32, 11.0, 29.33], [-4.91, 9.8, 27.37], [-2.66, 10.23, 27.37], [-1.45, 12.64, 27.37], [-2.05, 11.43, 25.48], [-3.06, 13.51, 25.48], [-4.32, 10.99, 25.48], [-4.91, 9.8, 23.62], [-2.65, 10.23, 23.57], [-1.46, 12.64, 23.58], [-2.1, 11.45, 21.72], [-3.08, 13.53, 21.66], [-4.32, 10.96, 21.69], [-4.94, 9.8, 19.72], [-2.42, 10.62, 19.35], [-1.4, 12.76, 19.88], [-7.37, 4.91, 31.13], [-5.07, 5.43, 31.24], [-3.96, 7.65, 31.24], [-4.51, 6.54, 29.18], [-5.52, 8.61, 29.33], [-6.77, 6.1, 29.33], [-7.36, 4.9, 27.37], [-5.11, 5.33, 27.37], [-3.9, 7.74, 27.37], [-4.5, 6.54, 25.48], [-5.51, 8.61, 25.48], [-6.77, 6.1, 25.48], [-7.36, 4.9, 23.6], [-5.1, 5.31, 23.61], [-3.89, 7.75, 23.6], [-4.5, 6.52, 21.82], [-5.51, 8.64, 21.69], [-6.74, 6.07, 21.66], [-7.36, 4.9, 19.81], [-5.05, 5.48, 19.64], [-3.91, 7.8, 20.08], [-1.66, 8.17, 31.13], [0.65, 8.69, 31.24], [1.76, 10.92, 31.24], [1.21, 9.8, 29.18], [0.2, 11.87, 29.33], [-1.05, 9.37, 29.33], [-1.65, 8.17, 27.37], [0.6, 8.6, 27.37], [1.81, 11.01, 27.37], [1.21, 9.8, 25.48], [0.21, 11.88, 25.48], [-1.05, 9.36, 25.48], [-1.65, 8.15, 23.57], [0.6, 8.62, 23.54], [1.79, 10.98, 23.55], [1.14, 9.8, 21.62], [0.2, 11.91, 21.68], [-1.11, 9.38, 21.65], [-1.81, 8.39, 19.74], [0.21, 9.36, 19.4], [1.84, 11.04, 19.66], [-4.11, 3.27, 31.13], [-1.8, 3.79, 31.24], [-0.69, 6.02, 31.24], [-1.24, 4.9, 29.18], [-2.25, 6.97, 29.33], [-3.5, 4.47, 29.33], [-4.1, 3.27, 27.37], [-1.84, 3.7, 27.37], [-0.64, 6.11, 27.37], [-1.24, 4.9, 25.48], [-2.24, 6.98, 25.48], [-3.5, 4.46, 25.48], [-4.08, 3.26, 23.61], [-1.82, 3.73, 23.55], [-0.62, 6.08, 23.54], [-1.16, 4.9, 21.62], [-2.15, 6.98, 21.56], [-3.43, 4.52, 21.71], [-4.05, 3.4, 19.91], [-1.87, 3.67, 19.64], [-0.23, 5.35, 19.41]], "relaxed_positions_A": [[-3.72, 4.89, 7.55], [-1.19, 4.89, 7.56], [-2.46, 7.34, 7.16], [-4.9, 7.35, 8.51], [-2.45, 6.13, 9.75], [-2.45, 8.56, 9.74], [-4.9, 4.9, 9.89], [-4.9, 7.35, 11.02], [-3.67, 4.9, 12.25], [-1.22, 4.9, 12.25], [-2.45, 7.35, 12.25], [-4.9, 7.35, 13.45], [-2.45, 6.13, 14.67], [-2.47, 8.54, 14.71], [-4.89, 4.91, 14.73], [-4.92, 7.35, 15.92], [-3.79, 4.79, 17.34], [-1.26, 4.89, 17.18], [-2.54, 7.28, 17.21], [-5.15, 7.49, 18.2], [-3.72, 9.79, 7.55], [-1.19, 9.79, 7.56], [-2.46, 12.24, 7.16], [-4.9, 12.25, 8.51], [-2.45, 11.03, 9.75], [-2.45, 13.46, 9.74], [-4.9, 9.8, 9.89], [-4.9, 12.24, 11.02], [-3.67, 9.8, 12.25], [-1.22, 9.8, 12.25], [-2.45, 12.25, 12.25], [-4.9, 12.24, 13.45], [-2.45, 10.99, 14.63], [-7.36, 3.69, 14.62], [-4.9, 9.8, 14.71], [-4.88, 12.25, 15.93], [-3.72, 9.84, 17.23], [-1.22, 9.69, 17.24], [-2.36, 12.26, 16.97], [-4.63, 12.12, 18.21], [-8.62, 4.89, 7.55], [-6.09, 4.89, 7.56], [-7.35, 7.34, 7.16], [-0.0, 2.45, 8.51], [-7.35, 6.13, 9.75], [-7.35, 8.56, 9.74], [4.9, 9.8, 9.89], [-0.0, 2.45, 11.02], [-8.57, 4.9, 12.25], [-6.12, 4.9, 12.25], [-7.35, 7.35, 12.25], [-0.0, 2.46, 13.45], [-7.33, 6.11, 14.62], [-7.35, 8.6, 14.63], [4.89, 9.79, 14.73], [-0.03, 2.42, 15.89], [-8.58, 4.84, 17.26], [-6.11, 4.95, 17.27], [-7.43, 7.33, 16.97], [0.03, 3.01, 18.2], [1.18, 4.89, 7.55], [-6.09, 9.79, 7.56], [2.44, 7.34, 7.16], [-0.0, 7.35, 8.51], [2.45, 6.13, 9.75], [2.45, 8.56, 9.74], [-0.0, 4.9, 9.89], [-0.0, 7.35, 11.02], [1.22, 4.9, 12.25], [-6.12, 9.8, 12.25], [2.45, 7.35, 12.25], [-0.0, 7.35, 13.45], [2.47, 6.15, 14.71], [2.45, 8.56, 14.67], [0.01, 4.9, 14.71], [-0.0, 7.35, 15.91], [1.21, 5.0, 17.24], [-6.08, 9.75, 17.22], [2.54, 7.41, 17.22], [0.01, 7.35, 18.1], [1.18, 9.79, 7.55], [3.71, 9.79, 7.56], [-2.46, 2.44, 7.16], [-0.0, 12.25, 8.51], [-2.45, 1.23, 9.75], [-2.45, 3.66, 9.74], [-0.0, 9.8, 9.89], [-0.0, 12.24, 11.02], [1.22, 9.8, 12.25], [3.67, 9.8, 12.25], [-2.45, 2.45, 12.25], [-4.9, 2.44, 13.45], [2.45, 11.01, 14.64], [-2.45, 3.68, 14.64], [-0.01, 9.8, 14.71], [0.02, 12.27, 15.89], [1.26, 9.8, 17.17], [3.79, 9.9, 17.33], [-2.45, 2.45, 17.01], [-0.04, 11.67, 18.2], [1.61, 6.54, 31.21], [-5.89, 11.96, 31.31], [-4.78, 14.18, 31.32], [-5.33, 13.07, 29.25], [3.46, 10.24, 29.41], [2.21, 7.74, 29.41], [1.62, 6.54, 27.45], [-5.93, 11.86, 27.45], [-4.72, 14.28, 27.45], [-5.32, 13.07, 25.56], [3.47, 10.24, 25.56], [2.21, 7.73, 25.56], [1.62, 6.56, 23.65], [-5.93, 11.87, 23.67], [-4.72, 14.28, 23.67], [-5.34, 13.1, 21.87], [3.42, 10.21, 21.76], [2.13, 7.71, 21.61], [1.81, 6.22, 19.76], [-5.92, 11.85, 20.1], [-4.76, 14.17, 19.68], [-0.84, 1.64, 31.21], [-8.33, 7.06, 31.31], [-7.22, 9.28, 31.32], [-7.78, 8.17, 29.25], [1.01, 5.34, 29.41], [-0.24, 2.84, 29.41], [-0.83, 1.64, 27.45], [-8.38, 6.96, 27.45], [-7.17, 9.38, 27.45], [-7.77, 8.17, 25.56], [1.02, 5.34, 25.56], [-0.24, 2.83, 25.56], [-0.85, 1.65, 23.69], [-8.37, 6.97, 23.65], [-7.17, 9.38, 23.65], [-7.74, 8.16, 21.8], [1.09, 5.32, 21.7], [-0.23, 2.78, 21.73], [-0.88, 1.51, 19.93], [-8.4, 6.85, 19.94], [-7.29, 8.93, 19.38], [-4.92, 9.81, 31.21], [-2.62, 10.32, 31.31], [-1.51, 12.55, 31.32], [-2.06, 11.44, 29.25], [-3.07, 13.5, 29.41], [-4.32, 11.0, 29.41], [-4.91, 9.8, 27.45], [-2.66, 10.23, 27.45], [-1.45, 12.64, 27.45], [-2.05, 11.43, 25.56], [-3.06, 13.51, 25.56], [-4.32, 10.99, 25.56], [-4.91, 9.8, 23.69], [-2.65, 10.22, 23.64], [-1.46, 12.63, 23.65], [-2.08, 11.43, 21.8], [-3.08, 13.52, 21.74], [-4.32, 10.98, 21.75], [-4.92, 9.8, 19.8], [-2.51, 10.65, 19.39], [-1.42, 12.74, 19.93], [-7.37, 4.91, 31.21], [-5.07, 5.43, 31.31], [-3.96, 7.65, 31.32], [-4.51, 6.54, 29.25], [-5.52, 8.61, 29.41], [-6.77, 6.1, 29.41], [-7.36, 4.9, 27.45], [-5.11, 5.33, 27.45], [-3.9, 7.74, 27.45], [-4.5, 6.54, 25.56], [-5.51, 8.61, 25.56], [-6.77, 6.1, 25.56], [-7.36, 4.9, 23.68], [-5.1, 5.32, 23.67], [-3.9, 7.74, 23.67], [-4.49, 6.51, 21.87], [-5.51, 8.63, 21.75], [-6.74, 6.07, 21.73], [-7.37, 4.89, 19.88], [-5.07, 5.45, 19.69], [-3.9, 7.76, 20.11], [-1.66, 8.17, 31.21], [0.65, 8.69, 31.31], [1.76, 10.92, 31.32], [1.21, 9.8, 29.25], [0.2, 11.87, 29.41], [-1.05, 9.37, 29.41], [-1.65, 8.17, 27.45], [0.6, 8.6, 27.45], [1.81, 11.01, 27.45], [1.21, 9.8, 25.56], [0.21, 11.88, 25.56], [-1.05, 9.36, 25.56], [-1.65, 8.14, 23.65], [0.6, 8.63, 23.6], [1.79, 10.96, 23.61], [1.14, 9.79, 21.67], [0.2, 11.93, 21.73], [-1.11, 9.37, 21.7], [-1.82, 8.46, 19.75], [0.28, 9.29, 19.46], [1.84, 11.04, 19.73], [-4.11, 3.27, 31.21], [-1.8, 3.79, 31.31], [-0.69, 6.02, 31.32], [-1.24, 4.9, 29.25], [-2.25, 6.97, 29.41], [-3.5, 4.47, 29.41], [-4.1, 3.27, 27.45], [-1.84, 3.7, 27.45], [-0.64, 6.11, 27.45], [-1.24, 4.9, 25.56], [-2.24, 6.98, 25.56], [-3.5, 4.46, 25.56], [-4.08, 3.26, 23.69], [-1.81, 3.74, 23.6], [-0.62, 6.08, 23.6], [-1.17, 4.91, 21.67], [-2.16, 6.99, 21.61], [-3.45, 4.5, 21.76], [-4.05, 3.41, 19.93], [-1.87, 3.68, 19.7], [-0.31, 5.44, 19.47]], "largest_force_eV_per_A": 0.078}, "run_times": ["structure search with the learned potential PET-MAD and D3 (226 atoms): 513 s on 16 vCPUs (Intel Xeon).", "r²SCAN+rVV10 relaxation of a slab in our DFT code, 5 runs (100 to 226 atoms): 149 to 1,219 s each on 16 vCPUs (Intel Xeon).", "r²SCAN+rVV10 single point of a slab in our DFT code, 2 runs (226 atoms): 469 to 569 s each on 60 vCPUs (Intel Xeon).", "r²SCAN+rVV10 single point of a slab in our DFT code, 3 runs (100 to 126 atoms): 223 to 636 s each on 16 vCPUs (Intel Xeon)."]}